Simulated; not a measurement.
{"material": "amorphous SiO₂/largely crystalline HfO₂ with an oxide layer of 75% Ga and 25% Be", "family": "dipole layers between amorphous silica and largely crystalline hafnia", "design": {"dopant": "Be", "codopant": "Ga", "share": 75}, "added_cations_1e14_per_cm2": {"Be": 1.81, "Ga": 5.44}, "method": "Learned potentials made this structure. NEP89 quenched the two films, and PET-MAD relaxed them, and then, with every mass set to 25 u, melted the middle of the stack at 5000 K, held it at 3200 K for 4.5 ps, cooled it to 1400 K in 9 ps and then to 100 K, and relaxed it. r²SCAN at 500 eV (PAW, Γ point, dipole correction) then relaxed it for up to 12 steps, towards 0.12 eV/Å. Atoms tagged 0 stayed where the potentials put them, and those tagged 2 moved as one body. The undoped stacks' and crystalline oxides' values were calculated beforehand in the DFT code, with the same PAW files. A threshold shift is the vacuum step of a blank, which is the same stack with a layer of HfO₂, less this stack's.", "check_against_measurements": "This method missed its check: for six elements, differences between mean shifts were 0.32 V off, where 0.25 was allowed and predicting no change gives 0.44. That supports a large change's direction, and not its size. The other quantities are unchecked. No measured shift was compared for Be. No measured shift was compared for Ga.", "limits": "There is no silicon channel, gate metal or fixed charge, and the layer was put at the interface by hand. The potentials have no explicit long-range electrostatics. PET-MAD's energies favour large dipoles more than r²SCAN's do, so it probably exaggerates differences between layers. The slab's free faces can set its gap. The melt's height is fixed by an assumed volume for each oxide, which the added thickness mostly repeats.", "note": "This is one small glass. Its step scatters from glass to glass by 0.6 to 1.2 V, depending on the layer, so only the mean of many is a prediction. A state's shares are as the DFT code divides it among the atoms, and another division would give other shares.", "zero_of_the_shifts": "The blank only adds HfO₂ to HfO₂, which should shift nothing, yet its vacuum step lies 0.26 ± 0.05 V from that of the stack with no layer, for an unknown cause. So the zero of these shifts is unsure by about that much, and those from the blank were mostly more negative than the measured ones.", "threshold_shift_of_all_cells_V": {"mean": 0.163, "standard_error": 0.08, "cells": 128, "mean_from_the_stack_with_no_layer": 0.428}, "r2SCAN": {"vacuum_step_hafnia_less_silica_eV": -1.361, "slab_gap_eV": 4.011, "highest_filled_state_shares": {"Si": 0.0, "O": 0.94, "Hf": 0.04, "Be": 0.0, "Ga": 0.02}, "lowest_empty_state_shares": {"Si": 0.01, "O": 0.46, "Hf": 0.43, "Be": 0.0, "Ga": 0.09}, "threshold_shift_V": -0.044, "largest_force_left_eV_per_angstrom": 0.101, "dopants": {"Be": {"effective_coordination_number": 2.47, "oxygen_bond_angstrom": 1.496, "share_of_its_oxygens_on_Si": 0.4, "share_of_its_oxygens_on_Hf": 0.6}, "Ga": {"effective_coordination_number": 4.25, "oxygen_bond_angstrom": 1.883, "share_of_its_oxygens_on_Si": 0.37, "share_of_its_oxygens_on_Hf": 0.68}}, "Si_O_Si_bridges": 40, "oxygens_on_one_Si": 16, "O_O_bonds": 0}, "structure_from_the_learned_potentials": {"cell_angstrom": [10.5, 10.5, 28.0], "elements": "Si O Si O O Si Si O Si O O O O Si O Si O O O O Si O Si O O Si Si Si O O O O Si O O Si O O O Si O O O Si O Si O O O O O O O Si Si O O O O O O O Si Si Si O Si O O Si O O O Hf O O O Hf Hf O Hf O O O O O O O O O O Hf O O O Hf O O O Hf O O O O O Hf O O O Hf O Hf O Hf Hf O Hf O O O O O Hf Hf O Hf Hf O O O Hf O Hf Hf O O Hf O O O Hf O Hf Hf O O Be O Ga O O O Ga Ga Ga O O Be O O Ga Ga O", "tags": "0000110001101111111110100001111010101101010011010100110011100000000011001221112122121221222111111121221122212212212212111222111122122112212221111111111111111111111", "positions_angstrom": [[4.75, 7.036, 8.459], [2.42, 5.132, 5.714], [0.911, 1.338, 5.978], [9.968, 1.146, 5.209], [8.145, 0.657, 11.791], [7.224, 5.511, 9.109], [4.015, 5.354, 6.091], [6.361, 6.863, 8.67], [9.177, 10.267, 5.642], [10.24, 8.072, 9.699], [5.494, 0.882, 11.635], [8.077, 5.046, 7.812], [3.874, 9.392, 15.267], [4.124, 0.622, 10.786], [5.513, 3.961, 13.625], [0.122, 8.027, 11.284], [3.34, 4.466, 9.869], [9.815, 6.861, 12.042], [4.517, 0.789, 9.203], [2.152, 8.818, 9.108], [1.864, 4.648, 9.271], [4.184, 5.686, 7.7], [2.95, 8.368, 10.449], [8.884, 2.545, 7.924], [4.571, 6.675, 5.303], [6.017, 2.934, 6.066], [1.333, 4.062, 6.307], [6.905, 1.488, 11.159], [1.749, 7.832, 11.44], [7.514, 5.478, 12.662], [3.726, 9.586, 11.119], [9.097, 10.41, 7.282], [8.91, 5.523, 11.77], [2.568, 8.235, 5.322], [2.958, 1.605, 11.164], [8.727, 3.839, 6.951], [10.129, 9.481, 11.924], [7.038, 1.296, 9.55], [7.56, 3.459, 5.862], [10.171, 5.856, 15.633], [10.188, 4.301, 6.314], [6.978, 3.037, 11.594], [1.618, 2.688, 5.472], [0.97, 7.788, 8.675], [1.404, 6.217, 8.93], [9.68, 0.467, 11.305], [4.386, 8.223, 7.399], [0.052, 1.615, 12.03], [6.209, 0.022, 7.318], [9.826, 0.647, 9.704], [0.701, 8.116, 7.14], [10.209, 9.089, 5.122], [0.936, 3.875, 10.338], [2.4, 9.965, 15.522], [6.171, 10.5, 5.688], [0.667, 1.459, 7.578], [6.071, 4.492, 9.524], [1.761, 2.873, 13.413], [4.048, 7.281, 9.902], [5.818, 1.536, 5.227], [7.659, 10.104, 5.112], [1.819, 3.884, 7.829], [4.148, 8.184, 5.776], [5.887, 1.155, 8.428], [1.2, 8.951, 5.836], [4.926, 4.071, 5.674], [9.696, 1.158, 8.168], [5.078, 9.391, 5.187], [9.644, 4.185, 12.284], [6.965, 3.979, 12.909], [1.77, 10.483, 5.848], [5.759, 2.565, 7.637], [1.333, 9.542, 14.44], [4.184, 2.537, 22.463], [0.183, 9.541, 20.875], [1.307, 4.412, 19.216], [1.236, 0.796, 19.236], [5.411, 9.663, 18.744], [6.849, 7.787, 21.361], [1.131, 2.622, 17.336], [4.186, 6.036, 22.462], [3.04, 0.788, 22.885], [6.136, 8.986, 16.833], [5.482, 7.786, 22.833], [3.389, 5.95, 17.982], [0.185, 6.039, 20.875], [5.434, 9.54, 20.877], [6.452, 6.094, 17.381], [0.23, 4.287, 22.83], [7.959, 2.537, 21.072], [7.962, 6.038, 21.07], [2.275, 4.369, 17.359], [6.515, 7.907, 19.315], [4.782, 0.728, 17.297], [3.972, 0.748, 19.439], [5.247, 6.422, 18.854], [9.424, 0.706, 18.334], [1.45, 7.67, 19.127], [8.29, 4.288, 22.883], [10.384, 6.175, 18.866], [5.431, 2.538, 20.876], [3.042, 7.788, 22.884], [4.847, 1.526, 14.531], [4.056, 8.136, 18.748], [0.18, 2.536, 20.872], [9.435, 2.536, 22.46], [3.039, 4.288, 22.888], [3.609, 3.041, 18.106], [5.481, 4.286, 22.832], [9.438, 9.536, 22.463], [6.665, 0.776, 19.227], [9.434, 6.036, 22.46], [0.233, 0.788, 22.832], [7.668, 4.426, 17.464], [1.598, 4.288, 21.359], [2.712, 9.538, 21.073], [2.674, 1.15, 17.868], [5.434, 6.037, 20.875], [7.97, 8.484, 14.485], [9.449, 7.862, 18.652], [0.681, 5.785, 16.976], [8.292, 0.789, 22.887], [4.186, 9.538, 22.462], [6.848, 0.788, 21.362], [8.617, 5.904, 16.24], [0.084, 9.501, 18.418], [6.973, 7.46, 15.822], [6.37, 4.137, 19.107], [2.709, 2.538, 21.074], [2.712, 6.036, 21.073], [5.337, 2.247, 18.813], [5.482, 0.789, 22.834], [1.598, 0.787, 21.358], [9.863, 9.141, 14.609], [10.435, 7.224, 14.874], [7.96, 9.538, 21.079], [1.6, 7.787, 21.359], [8.714, 2.722, 17.116], [8.291, 7.785, 22.887], [0.232, 7.789, 22.831], [6.848, 4.287, 21.359], [7.877, 3.12, 14.016], [10.076, 2.858, 13.792], [10.215, 2.565, 18.717], [3.332, 4.077, 15.52], [7.071, 0.776, 15.718], [2.792, 7.36, 18.453], [1.887, 9.743, 17.147], [3.183, 2.415, 14.529], [9.709, 1.09, 14.779], [9.192, 4.496, 18.85], [10.418, 4.415, 14.976], [6.448, 2.343, 14.98], [5.335, 10.417, 15.708], [5.004, 4.834, 15.189], [2.498, 1.126, 15.704], [5.521, 6.519, 14.962], [4.644, 4.447, 9.242], [9.664, 9.563, 16.522], [6.105, 3.624, 16.309], [8.81, 0.895, 16.45], [1.585, 2.672, 11.525], [8.368, 5.687, 10.246]]}, "structure_after_r2SCAN": {"cell_angstrom": [10.5, 10.5, 28.0], "elements": "Si O Si O O Si Si O Si O O O O Si O Si O O O O Si O Si O O Si Si Si O O O O Si O O Si O O O Si O O O Si O Si O O O O O O O Si Si O O O O O O O Si Si Si O Si O O Si O O O Hf O O O Hf Hf O Hf O O O O O O O O O O Hf O O O Hf O O O Hf O O O O O Hf O O O Hf O Hf O Hf Hf O Hf O O O O O Hf Hf O Hf Hf O O O Hf O Hf Hf O O Hf O O O Hf O Hf Hf O O Be O Ga O O O Ga Ga Ga O O Be O O Ga Ga O", "tags": "0000110001101111111110100001111010101101010011010100110011100000000011001221112122121221222111111121221122212212212212111222111122122112212221111111111111111111111", "positions_angstrom": [[4.75, 7.036, 8.459], [2.42, 5.132, 5.714], [0.911, 1.338, 5.978], [9.968, 1.146, 5.209], [8.103, 0.768, 11.813], [7.217, 5.523, 9.09], [4.015, 5.354, 6.091], [6.361, 6.863, 8.67], [9.177, 10.267, 5.642], [10.254, 8.133, 9.696], [5.432, 0.976, 11.651], [8.077, 5.046, 7.812], [3.652, 9.801, 15.297], [4.082, 0.675, 10.785], [5.402, 4.278, 13.568], [0.107, 8.137, 11.288], [3.321, 4.467, 9.878], [9.784, 6.97, 12.024], [4.499, 0.839, 9.205], [2.165, 8.816, 9.084], [1.848, 4.655, 9.266], [4.184, 5.686, 7.7], [2.955, 8.399, 10.439], [8.884, 2.545, 7.924], [4.571, 6.675, 5.303], [6.017, 2.934, 6.066], [1.333, 4.062, 6.307], [6.846, 1.581, 11.183], [1.732, 7.926, 11.443], [7.438, 5.66, 12.554], [3.742, 9.619, 11.088], [9.097, 10.41, 7.282], [8.858, 5.668, 11.716], [2.568, 8.235, 5.322], [2.869, 1.606, 11.179], [8.727, 3.839, 6.951], [10.089, 9.59, 11.911], [7.005, 1.341, 9.578], [7.56, 3.459, 5.862], [9.964, 6.234, 15.571], [10.188, 4.301, 6.314], [6.885, 3.132, 11.627], [1.618, 2.688, 5.472], [0.97, 7.788, 8.675], [1.396, 6.222, 8.928], [9.638, 0.58, 11.32], [4.386, 8.223, 7.399], [-0.014, 1.729, 12.07], [6.209, 0.022, 7.318], [9.806, 0.705, 9.719], [0.701, 8.116, 7.14], [10.209, 9.089, 5.122], [0.89, 3.9, 10.312], [2.185, 10.384, 15.538], [6.171, 10.5, 5.688], [0.667, 1.459, 7.578], [6.063, 4.513, 9.529], [1.647, 3.15, 13.376], [4.042, 7.289, 9.901], [5.818, 1.536, 5.227], [7.659, 10.104, 5.112], [1.819, 3.884, 7.829], [4.148, 8.184, 5.776], [5.887, 1.155, 8.428], [1.2, 8.951, 5.836], [4.926, 4.071, 5.674], [9.696, 1.158, 8.168], [5.078, 9.391, 5.187], [9.556, 4.31, 12.213], [6.859, 4.186, 12.859], [1.77, 10.483, 5.848], [5.759, 2.565, 7.637], [1.13, 9.947, 14.452], [3.91, 3.018, 22.45], [-0.091, 10.022, 20.862], [1.078, 4.869, 19.186], [0.991, 1.279, 19.229], [5.179, 10.114, 18.725], [6.575, 8.268, 21.348], [0.908, 3.085, 17.305], [3.912, 6.517, 22.449], [2.766, 1.269, 22.872], [5.906, 9.39, 16.806], [5.208, 8.267, 22.82], [3.151, 6.402, 17.982], [-0.089, 6.52, 20.862], [5.16, 10.021, 20.864], [6.258, 6.559, 17.37], [-0.044, 4.768, 22.817], [7.685, 3.018, 21.059], [7.688, 6.519, 21.057], [2.074, 4.816, 17.311], [6.271, 8.37, 19.302], [4.548, 1.151, 17.294], [3.731, 1.227, 19.434], [5.024, 6.876, 18.828], [9.204, 1.146, 18.325], [1.221, 8.128, 19.109], [8.016, 4.769, 22.87], [10.168, 6.61, 18.836], [5.157, 3.02, 20.863], [2.768, 8.27, 22.871], [4.693, 1.901, 14.543], [3.823, 8.601, 18.728], [-0.094, 3.018, 20.859], [9.161, 3.018, 22.447], [2.765, 4.769, 22.875], [3.385, 3.488, 18.065], [5.207, 4.768, 22.819], [9.164, 10.018, 22.45], [6.418, 1.247, 19.222], [9.16, 6.518, 22.447], [-0.041, 1.27, 22.819], [7.446, 4.872, 17.443], [1.324, 4.769, 21.346], [2.438, 10.02, 21.06], [2.442, 1.601, 17.864], [5.16, 6.518, 20.862], [7.774, 8.907, 14.471], [9.222, 8.291, 18.659], [0.449, 6.186, 16.93], [8.018, 1.271, 22.874], [3.912, 10.019, 22.449], [6.574, 1.269, 21.349], [8.402, 6.282, 16.164], [-0.14, 9.93, 18.428], [6.767, 7.876, 15.787], [6.115, 4.616, 19.087], [2.435, 3.02, 21.061], [2.438, 6.518, 21.06], [5.095, 2.711, 18.806], [5.208, 1.27, 22.821], [1.324, 1.268, 21.345], [9.664, 9.546, 14.625], [10.23, 7.615, 14.83], [7.686, 10.019, 21.066], [1.326, 8.269, 21.346], [8.502, 3.158, 17.114], [8.017, 8.266, 22.874], [-0.042, 8.27, 22.818], [6.574, 4.769, 21.346], [7.758, 3.417, 14.028], [9.986, 3.149, 13.789], [9.996, 3.029, 18.693], [3.164, 4.484, 15.468], [6.876, 1.175, 15.773], [2.571, 7.813, 18.454], [1.655, 10.191, 17.157], [3.048, 2.79, 14.531], [9.533, 1.426, 14.81], [8.952, 4.956, 18.837], [10.244, 4.8, 14.894], [6.294, 2.728, 15.001], [5.124, 10.823, 15.712], [4.84, 5.22, 15.08], [2.293, 1.548, 15.7], [5.373, 6.9, 14.877], [4.632, 4.443, 9.262], [9.45, 9.935, 16.546], [5.916, 4.055, 16.274], [8.606, 1.297, 16.471], [1.527, 2.729, 11.53], [8.374, 5.782, 10.184]]}, "run_times": ["melt and quench of 2 cells with the learned potential PET-MAD, 64 runs (163 atoms): 2,956 to 6,486 s each on 4 vCPUs (AMD EPYC).", "r²SCAN relaxation, 128 runs (163 atoms): 114 to 1,093 s each on 16 vCPUs (AMD EPYC, Intel Xeon).", "HSE06 single point, 4 runs (163 atoms): 380 to 1,127 s each on 16 vCPUs (AMD EPYC, Intel Xeon)."]}